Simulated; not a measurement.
{"formula": "P", "space_group": "P-1", "property": "Seebeck coefficient against doping and temperature", "of": {"carriers": "holes"}, "method": {"name": "Boltzmann equation at a constant relaxation time, on r²SCAN's bands with spin–orbit coupling and without rVV10", "program": "The DFT code and BoltzTraP2 26.3.1", "known_error": "In our only tests with gaps over 1 eV in r²SCAN, on three oxides and TiCoSb, whose gaps reach 2.2 eV, it fell short of all 14 measured coefficients, typically by a third. Our checks add no k-points between the lines that a note describes, so a value can occasionally be off by several times what they show, above all where many bands cross near an edge, as in a supercell."}, "notes": ["Each mass is that of one parabolic band with as many holes and the same conductivity or Seebeck coefficient.", "The values without an axis are for grains of all orientations side by side. In so low a symmetry the axes are the conductivity's principal ones, which are found anew at each doping and temperature.", "While one sign of carrier conducts, the coefficient depends on how the relaxation time changes with energy, and not on its length. The second set of values has scattering in proportion to the density of states, which in doped crystals missed measurements by more, nearly always falling short, and sometimes had the wrong sign.", "The highest power factor is sought among the dopings of 10¹⁷ to 10²¹ per cm³ that give the coefficient the carriers' own sign, and leave the Fermi level within 0.5 eV of the gap.", "Doping only moves the Fermi level in the static crystal's bands, which is crude at 10²¹ per cm³. Phonon drag and polarons are left out, and whether the crystal can be so doped or so heated isn't calculated.", "The remaining notes are on the crystal's structure and ground state.", "The gap in r²SCAN+rVV10 is typically 20 to 30% too narrow, by our tests."], "structure": {"cell": {"a": 7.134, "b": 11.684, "c": 12.376, "alpha": 105.01, "beta": 107.13, "gamma": 96.34}, "sites": [["P", "2i", 0.0042, 0.4296, 0.3366], ["P", "2i", 0.0362, 0.9495, 0.4209], ["P", "2i", 0.0379, 0.1029, 0.3457], ["P", "2i", 0.0369, 0.4732, 0.7955], ["P", "2i", 0.0467, 0.9887, 0.8463], ["P", "2i", 0.0822, 0.4172, 0.0656], ["P", "2i", 0.1193, 0.8342, 0.9082], ["P", "2i", 0.181, 0.2699, 0.1344], ["P", "2i", 0.2305, 0.6585, 0.3328], ["P", "2i", 0.2344, 0.8273, 0.6478], ["P", "2i", 0.2422, 0.7243, 0.7733], ["P", "2i", 0.2506, 0.1858, 0.6565], ["P", "2i", 0.2574, 0.7756, 0.2233], ["P", "2i", 0.2898, 0.3689, 0.3291], ["P", "2i", 0.2981, 0.2406, 0.8481], ["P", "2i", 0.3635, 0.0808, 0.9054], ["P", "2i", 0.3842, 0.6705, 0.089], ["P", "2i", 0.4038, 0.499, 0.129], ["P", "2i", 0.4627, 0.5449, 0.3249], ["P", "2i", 0.4889, 0.9737, 0.7723], ["P", "2i", 0.489, 0.0825, 0.65]], "relaxed_in": "r²SCAN+rVV10", "starting_structure": "a calculated one from the Materials Project"}, "values": {"net_doping_per_cm3": [1e+18, 1e+19, 1e+20, 1e+21], "seebeck_coefficient_microvolt_per_K": {"300 K": [555, 360, 188, 66], "600 K": [676, 478, 285, 115], "900 K": [732, 534, 338, 153]}, "seebeck_coefficient_with_scattering_by_density_of_states_microvolt_per_K": {"300 K": [460, 265, 91, 12], "600 K": [579, 381, 191, 46], "900 K": [650, 452, 257, 88]}, "seebeck_coefficient_by_axis_microvolt_per_K": {"best conducting": {"300 K": [542, 346, 174, 57], "600 K": [659, 462, 269, 105], "900 K": [718, 520, 324, 143]}, "second": {"300 K": [551, 356, 180, 84], "600 K": [667, 470, 278, 138], "900 K": [743, 545, 352, 175]}, "third": {"300 K": [649, 454, 278, 64], "600 K": [736, 538, 338, 108], "900 K": [751, 552, 350, 145]}}, "conductivity_over_relaxation_time_1e18_per_ohm_m_s": {"300 K": [0.028, 0.27, 2.5, 16], "600 K": [0.018, 0.18, 1.7, 13], "900 K": [0.013, 0.13, 1.3, 10]}, "conductivity_over_relaxation_time_by_axis_1e18_per_ohm_m_s": {"best conducting": {"300 K": [0.051, 0.5, 4.3, 24], "600 K": [0.029, 0.29, 2.7, 18], "900 K": [0.019, 0.19, 1.9, 15]}, "second": {"300 K": [0.025, 0.24, 2.2, 13], "600 K": [0.015, 0.15, 1.4, 11], "900 K": [0.011, 0.11, 1.1, 9.3]}, "third": {"300 K": [0.0079, 0.08, 0.9, 11], "600 K": [0.01, 0.1, 1.0, 8.7], "900 K": [0.0088, 0.088, 0.87, 7.0]}}, "undoped_seebeck_coefficient_microvolt_per_K": {"900 K": 15}, "undoped_seebeck_coefficient_with_scattering_by_density_of_states_microvolt_per_K": {"900 K": 281}, "undoped_seebeck_coefficient_by_axis_microvolt_per_K": {"best conducting": {"900 K": -458}, "second": {"900 K": 412}, "third": {"900 K": 542}}, "undoped_conductivity_over_relaxation_time_1e18_per_ohm_m_s": {"900 K": 0.00012}, "undoped_conductivity_over_relaxation_time_by_axis_1e18_per_ohm_m_s": {"best conducting": {"900 K": 0.00017}, "second": {"900 K": 0.00012}, "third": {"900 K": 6.1e-05}}, "undoped_carriers_of_each_sign_per_cm3": {"900 K": 4500000000000000.0}, "fermi_level_below_the_valence_band_top_eV": {"300 K": [-0.1, -0.04, 0.03, 0.15], "600 K": [-0.28, -0.16, -0.03, 0.12], "900 K": [-0.48, -0.3, -0.12, 0.08]}, "conductivity_mass_in_electron_masses": {"300 K": [1.0, 1.0, 1.1, 1.8], "600 K": [1.6, 1.6, 1.6, 2.2], "900 K": [2.2, 2.2, 2.2, 2.7]}, "seebeck_mass_in_electron_masses": {"300 K": [1.6, 1.6, 1.9, 2.3], "600 K": [2.1, 2.1, 2.1, 2.1], "900 K": [2.1, 2.1, 2.1, 2.1]}, "highest_power_factor_over_relaxation_time_1e10_W_per_m_K2_s": {"300 K": 10, "600 K": 20, "900 K": 25}, "doping_at_that_power_factor_per_cm3": {"300 K": 3e+20, "600 K": 4e+20, "900 K": 7e+20}, "seebeck_coefficient_at_that_power_factor_microvolt_per_K": {"300 K": 126, "600 K": 171, "900 K": 182}, "gap_of_these_bands_eV": 1.84}, "ground_state": {"method": "r²SCAN+rVV10", "program": "dft", "energy_above_hull_meV_per_atom": 0, "magnetic_order": "none"}, "notes_on_the_results": {"notes": ["The bands have a gap of 1.84 eV, against a gap of 1.84 eV without spin–orbit coupling.", "Within 0.3 eV of their top, the valence bands have maxima at the zone-boundary point k = (0, 0.5, 0) (one valley), at a point near k = (0.13, 0.28, −0.11) (2 valleys, 0.10 eV lower), at a point near k = (0.1, 0.31, 0.06) (2 valleys, 0.14 eV lower), at the zone-boundary point k = (0.5, 0, −0.5) (one valley, 0.19 eV lower) and further off at other points. Here k is in the reciprocal axes of the conventional cell. Valleys with a barrier of under 15 meV between them count as one. Where two bands cross, the interpolation can make the crossing look like a valley.", "The sums count the calculated bands' states within 1.2 eV of the band edges, with BoltzTraP2's limit on the Fermi function's argument (fd._FD_XMAX) set to 60. For the second set, our script finds the mean squared velocity at each energy in bins of 0.005 meV, on up to eight randomly shifted k-meshes.", "BoltzTraP2 interpolated the bands from 3,348 k-points that symmetry leaves distinct, and misses further points near the edges by about 1 meV. The crystal's lattice planes lie up to 11.3 Å apart, so each k-point near a band edge was put on a line of 16 across the zone, at right angles to those planes. As a check, the sums were repeated with lines of half as many, and with a Fourier series that is smoother from one line to the next, each time with other random shifts. That changes the given tables of Seebeck coefficients and conductivities by 4% or less, with a coefficient's size taken as at least 86 μV/K and at most 500.", "The undoped values hang on the gap, and the coefficient above all on the assumption that electrons and holes have the same relaxation time. At 900 K they hold only for a perfect crystal, since a real one's defects can outnumber so few carriers. At 300 and 600 K so few carriers cross the gap that they aren't given."]}, "run_times": {"this_property": ["r²SCAN single point, 2 runs (42 atoms): 10 s (12 k-points) and 19 s (48 k-points) on 16 vCPUs (AMD EPYC).", "r²SCAN single point with band energies, 4 runs (42 atoms, 12 k-points): from 16 s (bands at 15 k-points) to 51 s (bands at 74 k-points) on 16 vCPUs (AMD EPYC), summing to 2.4 min.", "r²SCAN+SOC single point with band energies, 22 runs (42 atoms, 12 k-points): from 62 s (bands at 26 k-points) to 16 min (bands at 173 k-points) on 16 vCPUs, summing to 3.7 h.", "BoltzTraP2, band interpolation and Boltzmann transport, 3 runs (42 atoms, 32 bands): from 32 s (1,676 irreducible k-points) to 1.9 min (3,348 irreducible k-points) on 4 vCPUs (AMD EPYC), summing to 3.8 min.", "BoltzTraP2, band interpolation and search for valleys (42 atoms, 32 bands, 410 irreducible k-points): 3 s on 4 vCPUs (Intel Xeon).", "Together these used 59 vCPU-hours."]}}